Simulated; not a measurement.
{"material": "amorphous In₆₁Sn₃₄Si₅ oxide", "family": "amorphous oxide semiconductors", "design": {"base": "In", "second": "Sn", "second_percent": 34, "third": "Si", "third_percent": 5, "fourth": null, "fourth_percent": 0}, "nominal_atomic_percent": {"In": 22.63, "O": 62.89, "Si": 1.86, "Sn": 12.62}, "method": "One cell of this glass, which learned potentials quenched from the melt and DFT then relaxed. One cell's values scatter about the glass's. Springs kept the hot anions from pairing. So fast a quench leaves more disorder than a real glass has, and the composition may really crystallise or unmix. VASP then calculated the cells in r²SCAN+rVV10 at one k-point, without spin. A cell counts as relaxed if no force is over 0.15 eV/Å. A learned potential proposes how the ions follow a strain or a field, and directions in which it slides are pinned. That can leave one cell's modulus a fifth too high. The moduli are Voigt's averages, an upper bound. Neighbours are counted within 1.32 times the cation's usual distance to its three nearest anions, and their means are over the cations. The mean bond length averages each kind of bond's median. The formation energy is from the elements' crystals and molecules, whose runs had their own cutoff and k-meshes, with no correction. The electrons' responses are plain r²SCAN's. ε∞ is from our DFT code, by perturbation theory on a 3×3×3 mesh, with the cells as VASP had relaxed them. The ions' part of κ is VASP's, with Born charges from a finite field at one k-point. The spectrum is VASP's, of independent electrons on a 3×3×3 mesh, with the empty bands raised by HSE06's shift. Tauc's line is fitted where α is 30,000 to 200,000 per cm, and no gap is given where it ends well below the cells' lowest transitions. The index is at 633 nm, from our DFT code's ε∞, with that spectrum's dispersion.", "check_against_measurements": {"summary": "Against measurements on dense films and bulk glasses of oxides and oxynitrides, this method's mean error, and its root-mean-square error in a change, were: density 1% low and 5% (45 cases); Young's modulus 18% low and 21% (29 cases); index 1% high and 3% (34 cases); dielectric constant κ 3% low and 37% (76 cases); Tauc gap 13% low and 23% (31 cases, and 1 with no value). Over amorphous materials of all sorts, they were 1% high and 2% for 50 bond lengths, and 1% high and 13% for 53 coordination numbers. No formation energy or thermal conductivity was compared. Those cases had ε∞ from VASP's finite field at one k-point, so the index and κ with our DFT code's ε∞ haven't been compared with measurements.", "properties": {"density": {"bar": "met", "least_change_taken_as_resolved": "12%"}, "Young's modulus": {"bar": "missed, with an error in a change of 21% (23% among films), against a bar of 11% and 64% for predicting no change", "least_change_taken_as_resolved": "26%"}, "refractive index": {"bar": "missed, with an error in a change of 4.1% among films, against a bar of 3.5% and 19% for predicting no change", "least_change_taken_as_resolved": "7%"}, "dielectric constant κ": {"bar": "missed, with an error in a change of 37% (45% among films), against a bar of 15% and 90% for predicting no change", "least_change_taken_as_resolved": "57%"}, "mean bond length": {"bar": "missed, with an error in a change of 2.7% among films, against a bar of 2% and 22% for predicting no change", "least_change_taken_as_resolved": "4%"}, "mean coordination number": {"bar": "missed, with an error in a change of 13% (15% among films), against a bar of 10% and 69% for predicting no change", "least_change_taken_as_resolved": "17%"}}}, "atoms_in_the_cell": {"In": 22, "O": 61, "Si": 2, "Sn": 12}, "density_g_per_cm3": 6.554, "youngs_modulus_gpa": 126.24, "mean_coordination": 5.722, "mean_bond_length_angstrom": 2.112, "formation_energy_ev_per_atom": -1.861, "static_dielectric_constant": 15.63, "refractive_index": 2.104, "bulk_modulus_gpa": 122.276, "shear_modulus_gpa": 47.533, "electronic_dielectric_constant": 4.213, "hse06_gap_between_levels_at_gamma_ev": 2.521, "failures": [], "structure_from_the_learned_potential": {"cubic_cell_side_angstrom": 10.82, "positions_angstrom": {"In": [[7.414, 7.348, 1.406], [4.309, 10.566, 10.018], [4.285, 9.372, 3.05], [9.243, 2.211, 4.797], [10.076, 10.382, 6.365], [5.329, 4.088, 1.441], [7.752, 9.848, 9.297], [4.141, 1.585, 4.239], [1.532, 2.127, 6.89], [9.918, 6.822, 10.364], [6.755, 3.748, 5.718], [1.24, 0.168, 3.733], [9.301, 10.292, 1.306], [2.242, 6.167, 2.891], [10.013, 8.013, 3.701], [8.552, 4.59, 2.579], [3.217, 4.599, 6.055], [6.928, 1.514, 2.238], [2.127, 8.239, 5.659], [4.238, 7.055, 0.527], [0.056, 5.239, 5.252], [7.39, 2.251, 9.959]], "O": [[2.203, 1.776, 2.829], [3.136, 2.556, 5.734], [0.847, 6.957, 4.229], [3.458, 8.551, 10.073], [9.872, 6.144, 6.919], [9.286, 6.269, 1.492], [0.522, 9.416, 4.965], [5.135, 2.454, 2.703], [2.624, 7.834, 1.766], [8.974, 6.173, 4.384], [0.445, 8.48, 10.506], [2.932, 3.691, 8.187], [0.44, 9.825, 2.137], [7.165, 0.969, 8.235], [4.508, 1.033, 7.987], [8.486, 5.52, 9.315], [6.091, 10.214, 6.326], [6.343, 7.698, 5.225], [10.359, 0.46, 10.46], [3.672, 10.32, 1.317], [10.431, 2.543, 1.264], [3.644, 8.796, 7.041], [3.645, 7.563, 4.228], [4.167, 5.624, 2.238], [5.547, 7.942, 2.215], [1.446, 4.804, 1.356], [7.384, 7.762, 7.866], [7.614, 3.142, 3.874], [4.857, 6.701, 8.098], [9.429, 2.785, 9.525], [5.301, 1.57, 10.473], [6.167, 3.788, 8.901], [6.735, 5.623, 2.646], [2.336, 6.325, 6.7], [0.285, 1.382, 5.141], [8.385, 0.536, 5.704], [7.289, 3.318, 1.046], [1.218, 8.464, 7.82], [8.817, 8.761, 5.435], [5.766, 9.418, 9.053], [8.353, 8.848, 2.777], [6.101, 6.271, 10.753], [5.009, 4.841, 4.988], [7.666, 0.441, 0.346], [0.648, 0.514, 7.634], [0.509, 3.906, 6.864], [3.8, 3.788, 10.791], [9.511, 9.629, 8.254], [1.193, 2.572, 9.936], [8.664, 0.61, 3.077], [2.111, 10.713, 10.03], [8.719, 3.386, 6.565], [2.8, 6.167, 9.974], [6.997, 5.449, 6.832], [0.232, 5.273, 9.45], [8.508, 8.527, 10.815], [5.824, 1.918, 5.927], [10.239, 3.827, 3.658], [5.943, 10.717, 3.473], [3.185, 10.507, 4.407], [1.907, 4.516, 4.179]], "Si": [[10.585, 2.092, 10.522], [5.949, 0.831, 7.143]], "Sn": [[1.032, 3.296, 2.586], [5.576, 8.454, 7.192], [8.179, 6.927, 6.133], [2.853, 7.413, 8.413], [4.433, 2.789, 9.14], [9.728, 4.401, 8.073], [1.958, 9.378, 0.745], [0.515, 9.945, 9.047], [1.931, 4.415, 10.158], [6.571, 5.844, 8.803], [7.547, 10.049, 4.428], [5.337, 6.483, 3.837]]}}, "structure_relaxed_by_dft": {"cubic_cell_side_angstrom": 10.807, "positions_angstrom": {"In": [[7.402, 7.336, 1.4], [4.298, 10.555, 10.017], [4.281, 9.364, 3.05], [9.238, 2.206, 4.797], [10.067, 10.353, 6.354], [5.332, 4.091, 1.426], [7.739, 9.827, 9.284], [4.143, 1.585, 4.227], [1.539, 2.115, 6.869], [9.909, 6.805, 10.355], [6.75, 3.748, 5.71], [1.241, 0.165, 3.721], [9.275, 10.273, 1.307], [2.243, 6.159, 2.887], [9.998, 7.991, 3.669], [8.552, 4.59, 2.584], [3.208, 4.595, 6.043], [6.927, 1.523, 2.243], [2.126, 8.24, 5.642], [4.227, 7.046, 0.526], [0.065, 5.238, 5.257], [7.384, 2.241, 9.951]], "O": [[2.21, 1.775, 2.821], [3.145, 2.552, 5.724], [0.843, 6.946, 4.22], [3.457, 8.544, 10.055], [9.862, 6.141, 6.925], [9.299, 6.278, 1.512], [0.52, 9.403, 4.944], [5.124, 2.457, 2.685], [2.607, 7.822, 1.758], [8.961, 6.16, 4.387], [0.445, 8.462, 10.489], [2.929, 3.693, 8.18], [0.427, 9.805, 2.131], [7.156, 0.968, 8.227], [4.499, 1.032, 7.976], [8.474, 5.509, 9.313], [6.085, 10.201, 6.315], [6.334, 7.702, 5.212], [10.34, 0.455, 10.459], [3.654, 10.315, 1.327], [10.414, 2.542, 1.274], [3.637, 8.796, 7.029], [3.639, 7.552, 4.221], [4.165, 5.612, 2.239], [5.535, 7.942, 2.195], [1.446, 4.794, 1.352], [7.376, 7.758, 7.864], [7.606, 3.137, 3.866], [4.847, 6.688, 8.086], [9.417, 2.777, 9.514], [5.293, 1.568, 10.469], [6.156, 3.778, 8.871], [6.739, 5.625, 2.647], [2.322, 6.323, 6.686], [0.298, 1.387, 5.122], [8.377, 0.535, 5.702], [7.295, 3.324, 1.039], [1.214, 8.463, 7.806], [8.815, 8.746, 5.422], [5.753, 9.42, 9.035], [8.319, 8.832, 2.777], [6.09, 6.249, 10.742], [5.008, 4.847, 4.994], [7.64, 0.43, 0.35], [0.638, 0.517, 7.621], [0.518, 3.898, 6.86], [3.799, 3.788, 10.778], [9.493, 9.616, 8.245], [1.194, 2.565, 9.929], [8.66, 0.604, 3.078], [2.105, 10.707, 10.014], [8.711, 3.379, 6.563], [2.79, 6.163, 9.963], [6.998, 5.445, 6.826], [0.231, 5.259, 9.443], [8.498, 8.506, 10.799], [5.823, 1.917, 5.911], [10.231, 3.826, 3.667], [5.929, 10.712, 3.474], [3.177, 10.49, 4.411], [1.917, 4.508, 4.172]], "Si": [[10.569, 2.088, 10.516], [5.94, 0.832, 7.131]], "Sn": [[1.033, 3.293, 2.593], [5.566, 8.443, 7.186], [8.176, 6.926, 6.132], [2.846, 7.405, 8.398], [4.425, 2.782, 9.132], [9.719, 4.392, 8.065], [1.946, 9.371, 0.743], [0.51, 9.935, 9.035], [1.932, 4.409, 10.145], [6.561, 5.83, 8.793], [7.532, 10.037, 4.433], [5.334, 6.475, 3.83]]}}, "run_times": ["r²SCAN response to a field in our DFT code, 4 runs (97 to 102 atoms): 29 to 35 s each on one H100."]}